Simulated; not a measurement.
{"formula": "CuNiCr2O8", "space_group": "C2/m", "property": "magnetic ground state among collinear orders", "method": {"name": "r²SCAN+U (U = 3 eV on Cu, 2.4 eV on Ni and 1 eV on Cr)", "program": "dft", "known_error": "On oxides and halides with a U in our tests, it told rightly whether a magnet has a net moment or is an antiferromagnet in 158 of 184, missed measured ordered moments by 0.3 μB on average, and gave an order to 10 of 11 that really have none. Its competing phases and elements may have used one too. Put on one zero, their energies agreed within 0.13 meV per atom in nine of ten, but about one magnetic run in fifty ended in another state."}, "notes": ["The moments are spins alone, and a site's is that within a sphere whose radius is about 0.4 of its atom's shortest bond.", "In our tests on ten oxides and oxychlorides of divalent Cu, the gap in r²SCAN with a U missed measured ones by 0.4 eV on average, and was from 1.0 too narrow to 0.4 too wide.", "Where Cu is beyond divalent, the gap and the moments can be false: r²SCAN with a U gave both to LaCuO₃, whose films are paramagnetic metals (Wang et al., arXiv:2504.07369, 2025)."], "caution": "Some of these results are doubtful; see the notes after them.", "values": {"magnetic_order": "antiferromagnetic", "kind_of_order_is_decided_in_this_method": true, "net_moment_μB_per_formula_unit": 0.0, "site_moments_μB": {"Cu": [0.72, -0.72], "Ni": [1.66, -1.66]}, "list_of_orders": [{"order": "the ground state's order (spins opposed in all of the Cu–Ni pairs at 3.17 Å and all of the Cu–Cu pairs at 4.91 Å)", "energy_meV_per_magnetic_atom": -15.9}, {"order": "spins opposed in all of the Cu–Ni pairs at 3.17 Å and half of the Cu–Cu pairs at 4.91 Å", "energy_meV_per_magnetic_atom": -15.3}, {"order": "Cu opposed to Ni (spins opposed in all of the Cu–Ni pairs at 3.17 Å and none of the Cu–Cu pairs at 4.91 Å)", "energy_meV_per_magnetic_atom": -15.3}, {"order": "parallel spins", "energy_meV_per_magnetic_atom": 0}]}, "structure": {"cell": {"a": 8.132, "b": 5.486, "c": 6.332, "beta": 92.02}, "sites": [["Cu", "2a", 0, 0, 0], ["Ni", "2c", 0, 0, 0.5], ["Cr", "4i", 0.3538, 0, 0.2572], ["O", "4i", 0.2334, 0, 0.0459], ["O", "4i", 0.2436, 0, 0.4628], ["O", "8j", 0.0286, 0.2491, 0.7404]], "relaxed_in": "r²SCAN+U (U = 3 eV on Cu, 2.4 eV on Ni and 1 eV on Cr)", "starting_structure": "a calculated one, made by putting other elements into a structure from the Materials Project or the Crystallography Open Database and relaxing it with the learned potential PET-OMat"}, "ground_state": {"method": "r²SCAN+U", "program": "dft", "energy_above_hull_meV_per_atom": 6}, "notes_on_the_results": {"notes": ["By their coarse meshes of k-points, the list's energies can be several meV off.", "Spins are opposed in all of the Cu–Ni pairs at 3.17 Å. The spins form alternating (1 0 −1) layers, 2.5 Å apart.", "This is the lowest state found from ten collinear starts. The list's distances and energies, per Cu or Ni atom, are from rougher runs with fewer k-points, on the structure relaxed from parallel spins. With the two compared states relaxed and with the full k-points, this state lies 16.3 meV per Cu or Ni atom below parallel spins. The list leaves out further states, from −7.8 up.", "The electrons with a U may settle in several states, and this is the lowest that a search found in this cell."]}}